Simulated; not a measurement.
{"formula": "SrZn2(AsO4)2", "space_group": "P2_1/c", "property": "point defect", "of": {"defect": "As on Zn's site", "site": ["Zn", "4e", 0.4276, 0.0735, 0.7217]}, "method": {"name": "HSE06 supercell at one k-point, with the atoms held where r²SCAN left them after a search in PBEsol, and corrected for its size", "program": "VASP 6.6.1, with our DFT code for the band gap and the permittivities, and pydefect 0.10.1 for the correction", "known_error": "This sort of defect wasn't checked systematically, but donors' levels deeper than 0.1 eV were 0.3 eV from measured ones on average, and anion vacancies' 0.5 eV."}, "notes": ["Charges from +3 to +1 were calculated, in a supercell of 104 atoms whose images lie 12.4 Å apart. There, at one mean-value k-point, away from Γ, VASP relaxed twelve defect structures with PBEsol, and then, with r²SCAN, the best at each charge that the defect held. A relaxation stops, often at its first step in the second functional, once it is predicted to gain under 4 meV more in the first or 8 meV in the second, and that gain is counted. One that runs out of steps may have up to 50 meV left. The size correction (after Kumagai and Oba) uses a static permittivity of 7.1 to 7.6 by axis. Of two sites it is on the one that is lowest at a charge of +3, by 0.14 eV in PBEsol. Its other charges were started only there, and on another site its levels may differ.", "Only the nearest neighbours are listed, so longer bonds may be left out.", "The remaining notes are on the crystal's structure and ground state.", "The gap in r²SCAN is typically 20 to 30% too narrow, by our tests."], "caution": "Some of these results are doubtful; see the notes after them.", "values": {"host_band_gap_eV": 5.08, "stable_charges": null, "transition_levels": [{"charges": "+3/+1", "above_valence_band_eV": null, "below_conduction_band_eV": null}, {"charges": "+1/0", "above_valence_band_eV": null, "below_conduction_band_eV": null}]}, "structure": {"cell": {"a": 8.597, "b": 9.753, "c": 9.278, "beta": 92.06}, "sites": [["Sr", "4e", 0.2487, 0.0834, 0.1149], ["Zn", "4e", 0.0769, 0.6851, 0.0485], ["Zn", "4e", 0.4276, 0.0735, 0.7217], ["As", "4e", 0.0595, 0.0827, 0.7512], ["As", "4e", 0.4503, 0.7033, 0.062], ["O", "4e", 0.0195, 0.0647, 0.312], ["O", "4e", 0.0607, 0.6255, 0.6151], ["O", "4e", 0.0693, 0.2002, 0.6189], ["O", "4e", 0.2382, 0.0664, 0.8324], ["O", "4e", 0.2832, 0.6322, 0.0002], ["O", "4e", 0.4164, 0.2056, 0.5677], ["O", "4e", 0.4283, 0.6331, 0.6186], ["O", "4e", 0.4746, 0.1037, 0.3025]], "relaxed_in": "r²SCAN", "starting_structure": "a measured one from the Crystallography Open Database"}, "ground_state": {"method": "r²SCAN", "program": "our DFT code", "energy_above_hull_meV_per_atom": 0, "magnetic_order": "none"}, "notes_on_the_results": {"notes": ["VASP then ran HSE06 on three of the defect's structures and on the perfect cell, with the atoms held. Those are the states that were stable in r²SCAN or might become so, and the hybrid hasn't tested any other charge. The valence-band top is the perfect cell's highest level, moved by r²SCAN's step from its k-point to the true top, and the gap of 5.1 eV is HSE06's by our DFT code.", "The study in r²SCAN has these doubts. At a charge of +3, but for the move of the valence-band top to HSE06's, holes are bound hardly more deeply than in the perfect crystal, if at all, and may lie on the host. So that charge isn't counted. Whether a charge more positive than +1 is stable isn't known, since that turns on an energy that this method can't give. No charge more negative than +1 was calculated. The defect may rearrange again to take more carriers, so which of those are stable isn't known. The hybrid ran only on its structures, so a level beside a charge of +3 and 0 isn't settled here either.", "As the Fermi level rises through the gap, the defect's charge seems to go from +3 to +1, then 0. (+3/+1) isn't settled, and came out 1.56 eV above the valence-band top and 3.51 eV below the conduction-band bottom. It takes more than one electron at once (negative U), and there the charge +2 lies 0.28 eV higher. (+1/0) is shallow: no supercell had that charge, and a hydrogen-like model with a calculated band mass of 0.43 free-electron masses binds it by roughly 0.11 eV. No negative state was found to be stable in the gap.", "Counting from the valence-band top, the study from r²SCAN's energies, in the same gap, has (+3/+1) at 1.50 eV; (+1/0) shallow, about 0.11 eV from the conduction-band bottom by a hydrogen-like model. Not all of that study's levels are settled.", "At a charge of +3, it has 4 O at 1.71 Å, where Zn had 4 O at 1.92 to 1.98 Å. At a charge of +1, it has 4 O at 1.86 to 2.24 Å, where Zn had 4 O at 1.92 to 1.98 Å, and lies 0.3 Å off the site.", "No run was made at a charge of 0, so a deeper state there isn't ruled out. No run was made at a negative charge, since the search stops where PBEsol shows no level of the defect's own for more electrons, so such a state isn't ruled out. No search was made for a distortion that traps its electron on the host's atoms, and one so light is taken to stay free.", "HSE06 often makes so wide a gap too narrow, by a few tenths of an eV or, in the widest, by over 2 eV, so levels may lie further from one edge or both than is given, and one just inside the true gap may be missed."]}, "run_times": {"this_property": ["Our DFT code, r²SCAN single point (52 atoms, 16 k-points): 14 s on 16 vCPUs (AMD EPYC).", "Our DFT code, HSE06 single point (52 atoms, 8 k-points): 3.6 min on 32 vCPUs (AMD EPYC).", "Our DFT code, r²SCAN single point with band energies (52 atoms, 36 k-points, bands at 4 k-points): 24 s on 16 vCPUs (AMD EPYC).", "Our DFT code, r²SCAN DFPT Γ-point phonons, permittivity and Born charges with their ground state (52 atoms, 16 k-points, further k-points of its own for the field's response): 5.8 min on 16 vCPUs (AMD EPYC).", "pydefect, finite-size charge corrections, 18 runs: 2 to 3 s each on 4 vCPUs, summing to 43 s.", "Its runs, timed or not, include those on the perfect crystal, and the semilocal search for the defect's structures."]}}